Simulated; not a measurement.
{"formula": "AuS", "space_group": "C2/c", "property": "Mössbauer parameters", "of": {"nucleus": "197Au"}, "method": {"name": "r²SCAN", "program": "dft", "known_error": "Those of linear gold(I) were 11 to 38% too small, and those of square-planar gold(III) up to 1.9 mm/s off, most of all where the measured one is near zero."}, "notes": ["Spin–orbit coupling is left out, which can move the gradients at and beside Au. In our tests it moved some heavy elements' by next to nothing, and Bi's in Bi₂Se₃ by over half.", "Where the asymmetry is near 1, the signs and Vzz's axis say little."], "caution": "The crystal's structure or ground state is in some doubt; see the notes after the results.", "structure": {"cell": {"a": 5.875, "b": 4.577, "c": 6.365, "beta": 108.44}, "sites": [["Au", "4c", 0.25, 0.25, 0], ["S", "4e", 0, 0.0897, 0.25]], "relaxed_in": "r²SCAN", "starting_structure": "a guess, made by putting other elements into a known structure and scaling its cell"}, "values": {"sites": {"Au": {"isomer_shift_mm_per_s": null, "quadrupole_splitting_mm_per_s": -3.71, "Vzz_1e21_V_per_m2": -31.6, "asymmetry": 0.82, "Vzz_axis": "towards a neighbouring S"}}}, "ground_state": {"method": "r²SCAN", "program": "dft", "energy_above_hull_meV_per_atom": 77, "magnetic_order": "none"}, "notes_on_the_results": {"notes": ["The parameters are for atoms at rest. Velocities are for the γ ray of 77.3 keV. The splitting has the sign of eQVzz, for the ground level's tabulated quadrupole moment Q of +547 mb (Stone, IAEA, INDC(NDS)-0833, 2021).", "At Au the isomer shift comes out as +1.20 mm/s.", "By Löwdin's projections in the DFT code, Au's d orbitals hold 9.53 electrons, and dxy + dx²−y² − (dxz + dyz)/2 − dz² is +0.21, with z along the axis of Vzz. These counts move charge from anions to cations, so they compare only between sites with like neighbours, and to about 0.03 electron. A positive imbalance makes Vzz more positive, but uneven p orbitals, which aren't counted, often outweigh it.", "The isomer shift is against a source in Pt, from the density at the nucleus by a straight line that is fitted to the measured shifts of 12 sites. It misses those by nearly a fifth of their range, so the shift isn't given as a value.", "The remaining notes are on the crystal's structure and ground state.", "The crystal's relaxation moved far from the starting structure.", "The crystal lies 77 meV per atom above another structure of this formula, one built by analogy with a form of AuSe, in space group C2/m."]}, "run_times": {"this_property": ["r²SCAN single point with electric field gradients (4 atoms, 12,996 k-points): 57 s on 16 vCPUs (Intel Xeon).", "r²SCAN single point with electric field gradients on a coarser k-mesh as a check (4 atoms, 4,752 k-points): 62 s on 4 vCPUs (Intel Xeon).", "r²SCAN single point (4 atoms, 2,888 k-points): 14 s on 16 vCPUs (AMD EPYC).", "Together these used 23 vCPU-minutes."]}}